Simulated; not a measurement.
{"series": "Ir(C2H4)2(Cp)* + O* → Ir(cyclo[CCHCHCHCH])(C2H4)2* + OH* (Cp is cyclopentadienyl, C5H5) on Ir(111)", "what_changes": "the layer that covers the face", "about": "These values are gathered from the members' own records, and the series may have further members that aren't given here. A pair of members is compared in the methods that have both. The methods disagree on it if two put it in opposite orders, each by more than any stated margin, and it's otherwise too close to tell if one is within that margin. Signs are counted likewise. A percentage is null where the mean size is within the margin. Agreement between methods doesn't show that they're right.", "quantities": [{"quantity": "the top above the reactants, in eV", "methods_and_checks": ["Plane-wave PAW DFT. rev-vdW-DF2 made the structures and vibrations, from starts that learned potentials proposed, and r²SCAN+rVV10, optB88-vdW and RPBE are single points on those structures. optB88-vdW is close kin to rev-vdW-DF2, so their agreement shows little. RPBE has no dispersion, so it binds large fragments too weakly, to the slab and to each other. A star marks what is adsorbed. Energies are electronic, with no zero-point energy unless they say so. PET-MAD ran with D3 dispersion. A covered cell keeps its whole layer, and no barrier to getting through that is counted. Against 15 barriers of small molecules on Ru, Rh, Ir and NiAl, derived from measurements (three are those of functionals that match molecular beams, one of them RPBE), the mean absolute error was 0.41 eV (46% of the mean size) in rev-vdW-DF2, 0.50 (55%) in r²SCAN+rVV10, 0.35 (39%) in optB88-vdW and 0.16 (18%) in RPBE. On average rev-vdW-DF2 put the 7 from the gas 0.56 eV (77%) too low, the 5 splittings on the surface 0.29 eV (31%) too low and the 3 recombinations 0.28 eV (22%) too high. In rev-vdW-DF2, 29 differences between them of over 0.2 eV (0.87 on average) were 58% off, and 86% had the right sign. So rev-vdW-DF2 missed our pass mark (0.2 eV and 25%, with differences under 50% off and 85% right in sign). RPBE met it. Trends between faces are barely tested. No measured case had a halogen, a precursor or a large ligand, or was on Mo or a silicide. That check is of clean faces. Among spectators only two values were checked, water's binding among O on Ru and CO's barrier to burning among O on Rh (with 0.44 of a layer, against the measured 0.5), and the mean absolute error was 0.18 eV (20% of the mean size) in rev-vdW-DF2, 0.33 (37%) in r²SCAN+rVV10, 0.18 (21%) in optB88-vdW and 0.27 (30%) in RPBE. These are too few for a pass."], "members": [{"member": "none", "rev-vdW-DF2": 0.64, "r²SCAN+rVV10": 0.69, "optB88-vdW": 0.65, "RPBE": 0.6}, {"member": "O*, 8 in the cell, or 5.0 a nm²", "note": "Its own record lists doubts.", "rev-vdW-DF2": 0.59, "r²SCAN+rVV10": 0.65, "optB88-vdW": 0.62, "RPBE": 0.78}, {"member": "O*, 12 in the cell, or 7.4 a nm²", "note": "Its own record lists doubts.", "rev-vdW-DF2": 0.82, "r²SCAN+rVV10": 0.95, "optB88-vdW": 0.85, "RPBE": 0.77}], "agreement": {"margin": 0.05, "all methods but RPBE": {"on_each_member's_sign": {"agree": 3, "disagree": 0}, "on_each_pair's_order": {"agree": 2, "disagree": 0, "too_close_to_tell": 1}}, "all methods": {"on_each_member's_sign": {"agree": 3, "disagree": 0}, "on_each_pair's_order": {"agree": 1, "disagree": 0, "too_close_to_tell": 2}}, "r²SCAN+rVV10 against rev-vdW-DF2": {"on_each_member's_sign": {"agree": 3, "disagree": 0}, "on_each_pair's_order": {"agree": 2, "disagree": 0, "too_close_to_tell": 1}, "mean_difference": 0.08, "mean_absolute_difference_as_percent_of_the_mean_size": 11.7, "mean_absolute_difference_in_changes_between_members_as_percent_of_their_mean_size": 34.8}, "optB88-vdW against rev-vdW-DF2": {"on_each_member's_sign": {"agree": 3, "disagree": 0}, "on_each_pair's_order": {"agree": 2, "disagree": 0, "too_close_to_tell": 1}, "mean_difference": 0.0233, "mean_absolute_difference_as_percent_of_the_mean_size": 3.4, "mean_absolute_difference_in_changes_between_members_as_percent_of_their_mean_size": 8.7}, "RPBE against rev-vdW-DF2": {"on_each_member's_sign": {"agree": 3, "disagree": 0}, "on_each_pair's_order": {"agree": 1, "disagree": 0, "too_close_to_tell": 2}, "mean_difference": 0.0333, "mean_absolute_difference_as_percent_of_the_mean_size": 13.7, "mean_absolute_difference_in_changes_between_members_as_percent_of_their_mean_size": 104.3}}}]}